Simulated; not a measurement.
{"material": "amorphous SiO₂/largely crystalline HfO₂ with an oxide layer of 75% Sr and 25% Ca", "family": "dipole layers between amorphous silica and largely crystalline hafnia", "design": {"dopant": "Sr", "codopant": "Ca", "share": 25}, "added_cations_1e14_per_cm2": {"Ca": 1.81, "Sr": 5.44}, "method": "Learned potentials made this structure. NEP89 quenched the two films, and PET-MAD relaxed them, and then, with every mass set to 25 u, melted the middle of the stack at 5000 K, held it at 3200 K for 4.5 ps, cooled it to 1400 K in 9 ps and then to 100 K, and relaxed it. r²SCAN at 500 eV (PAW, Γ point, dipole correction) then relaxed it for up to 12 steps, towards 0.12 eV/Å. Atoms tagged 0 stayed where the potentials put them, and those tagged 2 moved as one body. The undoped stacks' and crystalline oxides' values were calculated beforehand in the DFT code, with the same PAW files. A threshold shift is the vacuum step of a blank, which is the same stack with a layer of HfO₂, less this stack's.", "check_against_measurements": "This method missed its check: for six elements, differences between mean shifts were 0.32 V off, where 0.25 was allowed and predicting no change gives 0.44. That supports a large change's direction, and not its size. The other quantities are unchecked. No measured shift was compared for Ca. Measured with Sr alone, in other stacks: the most negative of five caps of unknown dose (Kirsch et al., Applied Physics Letters, 2008), whose shifts were 0.25 to 0.6 V in size (Sivasubramani et al., VLSI Symposium 2007).", "limits": "There is no silicon channel, gate metal or fixed charge, and the layer was put at the interface by hand. The potentials have no explicit long-range electrostatics. PET-MAD's energies favour large dipoles more than r²SCAN's do, so it probably exaggerates differences between layers. The slab's free faces can set its gap. The melt's height is fixed by an assumed volume for each oxide, which the added thickness mostly repeats.", "note": "This is one small glass. Its step scatters from glass to glass by 0.6 to 1.2 V, depending on the layer, so only the mean of many is a prediction. A state's shares are as the DFT code divides it among the atoms, and another division would give other shares.", "zero_of_the_shifts": "The blank only adds HfO₂ to HfO₂, which should shift nothing, yet its vacuum step lies 0.26 ± 0.05 V from that of the stack with no layer, for an unknown cause. So the zero of these shifts is unsure by about that much, and those from the blank were mostly more negative than the measured ones.", "threshold_shift_of_all_cells_V": {"mean": -1.085, "standard_error": 0.088, "cells": 127, "mean_from_the_stack_with_no_layer": -0.816}, "r2SCAN": {"vacuum_step_hafnia_less_silica_eV": -0.697, "slab_gap_eV": 4.124, "highest_filled_state_shares": {"O": 0.91, "Si": 0.02, "Hf": 0.05, "Ca": 0.01, "Sr": 0.01}, "lowest_empty_state_shares": {"O": 0.59, "Si": 0.01, "Hf": 0.33, "Ca": 0.01, "Sr": 0.06}, "threshold_shift_V": -1.164, "largest_force_left_eV_per_angstrom": 0.086, "dopants": {"Ca": {"effective_coordination_number": 5.23, "oxygen_bond_angstrom": 2.347, "share_of_its_oxygens_on_Si": 0.25, "share_of_its_oxygens_on_Hf": 0.75}, "Sr": {"effective_coordination_number": 5.6, "oxygen_bond_angstrom": 2.544, "share_of_its_oxygens_on_Si": 0.45, "share_of_its_oxygens_on_Hf": 0.58}}, "Si_O_Si_bridges": 46, "oxygens_on_one_Si": 6, "O_O_bonds": 0}, "structure_from_the_learned_potentials": {"cell_angstrom": [10.5, 10.5, 29.0], "elements": "O O O O Si O Si O O O O O Si O O Si Si Si O Si Si O O O Si O Si O O Si O O O Si O O O O O Si Si O O Si O O O O O Si Si O O O O O O Si Si O Si O O O Si Si O O Si O O Si O Hf Hf O O O O O O O O O O O O Hf O O Hf Hf O O O Hf Hf O O Hf O Hf Hf O Hf Hf Hf Hf O O Hf O Hf O O O O O O O O O O Hf O O O O Hf Hf Hf Hf O O O O Hf O Hf O O Hf O O Ca O O O O Ca Sr O O Sr Sr Sr O O Sr Sr", "tags": "0100111100100001010001101111000100100000111011001000101111110001101011012121122222111221122212221112111211211122221211112111212221121222222121111111111111111111", "positions_angstrom": [[7.958, 3.794, 7.682], [6.09, 8.645, 10.167], [5.118, 6.359, 5.382], [9.864, 5.05, 6.131], [2.895, 9.639, 9.573], [0.579, 3.211, 9.695], [2.968, 4.291, 11.138], [4.956, 9.96, 12.354], [9.252, 0.925, 7.834], [0.346, 1.408, 5.7], [1.608, 3.853, 11.927], [6.62, 9.999, 7.696], [1.799, 3.466, 8.644], [5.679, 4.941, 7.471], [5.818, 0.955, 5.523], [0.632, 8.11, 11.907], [1.825, 1.175, 6.378], [5.719, 8.662, 11.782], [1.164, 7.209, 6.589], [4.845, 2.131, 6.074], [5.746, 4.946, 5.838], [6.417, 3.182, 9.725], [6.717, 1.925, 12.037], [1.703, 10.051, 6.384], [10.336, 3.366, 11.132], [4.788, 7.284, 12.111], [8.975, 6.117, 11.897], [7.715, 6.026, 12.918], [5.318, 7.782, 7.712], [0.31, 5.913, 7.163], [3.46, 8.271, 6.037], [9.891, 4.814, 11.842], [8.858, 8.914, 8.862], [5.643, 9.071, 8.645], [3.162, 8.548, 10.698], [2.117, 8.838, 8.462], [7.311, 4.863, 5.373], [4.976, 3.59, 5.322], [1.847, 2.175, 7.666], [2.095, 8.552, 6.864], [9.518, 7.552, 9.432], [0.706, 9.66, 12.323], [7.719, 0.748, 9.92], [9.296, 1.217, 6.204], [2.01, 7.453, 12.606], [3.097, 3.598, 9.608], [4.357, 10.012, 8.963], [9.771, 6.56, 8.188], [8.549, 6.729, 10.461], [6.4, 3.652, 8.155], [5.002, 7.804, 6.112], [8.697, 2.614, 5.628], [0.384, 7.843, 10.324], [8.28, 0.032, 5.654], [10.285, 0.261, 10.252], [2.181, 1.138, 12.627], [4.252, 3.844, 11.931], [9.054, 0.085, 9.223], [7.463, 2.219, 10.646], [2.964, 5.879, 10.765], [6.719, 10.214, 6.059], [3.318, 1.574, 5.8], [5.481, 2.404, 7.584], [8.799, 3.061, 10.622], [0.958, 0.619, 11.483], [8.514, 4.124, 6.186], [2.231, 0.424, 10.272], [6.064, 8.851, 5.434], [7.347, 7.399, 13.888], [8.527, 7.691, 14.898], [1.253, 4.799, 7.895], [3.267, 7.22, 11.552], [6.375, 2.439, 21.854], [9.076, 9.44, 19.479], [7.84, 2.436, 23.247], [0.029, 1.98, 12.092], [2.716, 4.182, 19.923], [1.122, 5.939, 21.858], [1.122, 9.444, 21.854], [1.125, 2.442, 21.864], [9.098, 9.452, 21.657], [3.886, 7.693, 23.613], [7.738, 0.302, 18.8], [1.896, 1.415, 15.381], [10.294, 5.737, 17.653], [6.692, 4.184, 23.676], [3.849, 9.453, 21.658], [6.528, 0.708, 17.223], [10.429, 2.956, 17.808], [3.884, 4.191, 23.624], [5.262, 7.687, 22.148], [7.845, 5.936, 23.246], [7.937, 4.489, 18.83], [1.447, 7.692, 23.666], [9.1, 2.44, 21.665], [5.256, 0.689, 22.146], [6.314, 4.246, 17.472], [5.291, 9.659, 17.8], [4.766, 0.985, 15.347], [0.006, 0.692, 22.149], [4.712, 0.765, 20.031], [4.192, 9.437, 19.396], [1.141, 7.875, 17.95], [6.698, 7.687, 23.672], [4.03, 5.842, 19.5], [9.174, 3.899, 16.529], [7.845, 9.441, 23.243], [3.992, 2.612, 19.517], [10.26, 0.576, 19.977], [5.231, 2.386, 17.874], [2.594, 5.939, 23.243], [6.372, 9.438, 21.858], [2.593, 2.44, 23.252], [9.132, 4.191, 23.62], [1.517, 8.091, 16.063], [1.44, 0.689, 23.676], [7.274, 10.232, 15.794], [2.393, 9.309, 18.629], [2.325, 6.192, 18.438], [7.674, 5.173, 16.266], [9.132, 0.688, 23.622], [10.455, 7.627, 19.951], [5.232, 4.144, 19.952], [9.042, 6.039, 19.49], [6.689, 0.689, 23.672], [10.118, 9.202, 17.816], [3.882, 0.692, 23.62], [1.444, 4.193, 23.678], [0.01, 7.692, 22.145], [1.232, 4.341, 18.59], [1.392, 2.696, 13.884], [0.008, 4.189, 22.152], [7.765, 2.523, 16.922], [9.099, 5.942, 21.661], [9.136, 7.693, 23.614], [3.852, 5.937, 21.66], [2.593, 9.444, 23.242], [3.849, 2.444, 21.666], [5.257, 4.186, 22.152], [7.962, 7.648, 19.1], [6.373, 5.935, 21.861], [3.766, 2.527, 16.034], [4.826, 7.653, 20.021], [10.418, 4.391, 20.046], [8.787, 2.354, 19.44], [2.646, 2.67, 17.894], [2.912, 3.696, 14.576], [10.346, 3.76, 14.904], [7.089, 8.564, 12.689], [6.565, 0.403, 13.816], [6.83, 7.769, 16.838], [5.959, 7.116, 14.615], [5.231, 3.865, 15.802], [2.916, 9.923, 14.324], [0.913, 0.751, 17.615], [5.419, 4.912, 13.72], [9.957, 7.255, 12.624], [5.227, 5.856, 17.914], [0.096, 6.564, 14.946], [4.428, 1.589, 11.084]]}, "structure_after_r2SCAN": {"cell_angstrom": [10.5, 10.5, 29.0], "elements": "O O O O Si O Si O O O O O Si O O Si Si Si O Si Si O O O Si O Si O O Si O O O Si O O O O O Si Si O O Si O O O O O Si Si O O O O O O Si Si O Si O O O Si Si O O Si O O Si O Hf Hf O O O O O O O O O O O O Hf O O Hf Hf O O O Hf Hf O O Hf O Hf Hf O Hf Hf Hf Hf O O Hf O Hf O O O O O O O O O O Hf O O O O Hf Hf Hf Hf O O O O Hf O Hf O O Hf O O Ca O O O O Ca Sr O O Sr Sr Sr O O Sr Sr", "tags": "0100111100100001010001101111000100100000111011001000101111110001101011012121122222111221122212221112111211211122221211112111212221121222222121111111111111111111", "positions_angstrom": [[7.958, 3.794, 7.682], [6.128, 8.601, 10.125], [5.118, 6.359, 5.382], [9.864, 5.05, 6.131], [2.897, 9.646, 9.558], [0.606, 3.197, 9.7], [3.067, 4.302, 11.033], [5.07, 9.91, 12.297], [9.252, 0.925, 7.834], [0.346, 1.408, 5.7], [1.76, 3.809, 11.877], [6.62, 9.999, 7.696], [1.799, 3.466, 8.644], [5.679, 4.941, 7.471], [5.818, 0.955, 5.523], [0.659, 8.096, 11.859], [1.825, 1.175, 6.378], [5.782, 8.59, 11.736], [1.164, 7.209, 6.589], [4.845, 2.131, 6.074], [5.746, 4.946, 5.838], [6.485, 3.193, 9.716], [6.749, 1.95, 12.021], [1.703, 10.051, 6.384], [10.445, 3.349, 11.174], [4.8, 7.255, 12.053], [9.051, 6.077, 11.849], [7.785, 5.928, 12.844], [5.318, 7.782, 7.712], [0.31, 5.913, 7.163], [3.46, 8.271, 6.037], [10.053, 4.834, 11.826], [8.858, 8.914, 8.862], [5.643, 9.071, 8.645], [3.147, 8.582, 10.712], [2.117, 8.838, 8.462], [7.311, 4.863, 5.373], [4.976, 3.59, 5.322], [1.847, 2.175, 7.666], [2.095, 8.552, 6.864], [9.522, 7.549, 9.424], [0.758, 9.64, 12.272], [7.76, 0.767, 9.928], [9.296, 1.217, 6.204], [2.022, 7.388, 12.543], [3.146, 3.6, 9.518], [4.357, 10.012, 8.963], [9.771, 6.56, 8.188], [8.575, 6.684, 10.429], [6.4, 3.652, 8.155], [5.002, 7.804, 6.112], [8.697, 2.614, 5.628], [0.404, 7.837, 10.278], [8.28, 0.032, 5.654], [10.314, 0.242, 10.234], [2.351, 1.024, 12.51], [4.386, 3.873, 11.761], [9.076, 0.079, 9.224], [7.524, 2.246, 10.653], [2.986, 5.889, 10.652], [6.719, 10.214, 6.059], [3.318, 1.574, 5.8], [5.481, 2.404, 7.584], [8.872, 3.062, 10.734], [1.033, 0.586, 11.431], [8.514, 4.124, 6.186], [2.235, 0.459, 10.173], [6.064, 8.851, 5.434], [7.438, 7.3, 13.812], [8.645, 7.564, 14.792], [1.253, 4.799, 7.895], [3.279, 7.204, 11.49], [6.942, 2.192, 21.585], [9.595, 9.175, 19.228], [8.406, 2.19, 22.978], [0.188, 1.944, 12.084], [3.234, 3.95, 19.682], [1.688, 5.692, 21.588], [1.689, 9.197, 21.585], [1.691, 2.195, 21.595], [9.664, 9.205, 21.388], [4.452, 7.446, 23.344], [8.269, 0.03, 18.545], [2.303, 1.25, 15.236], [10.796, 5.518, 17.426], [7.259, 3.938, 23.407], [4.416, 9.206, 21.389], [7.008, 0.485, 17.024], [10.927, 2.717, 17.587], [4.451, 3.944, 23.355], [5.828, 7.44, 21.879], [8.411, 5.689, 22.977], [8.481, 4.246, 18.558], [2.014, 7.445, 23.397], [9.667, 2.193, 21.396], [5.822, 0.442, 21.877], [6.784, 3.995, 17.232], [5.781, 9.424, 17.587], [5.113, 0.717, 15.178], [0.573, 0.445, 21.88], [5.258, 0.524, 19.768], [4.68, 9.198, 19.17], [1.663, 7.622, 17.701], [7.264, 7.44, 23.403], [4.537, 5.603, 19.247], [9.62, 3.691, 16.388], [8.411, 9.194, 22.974], [4.505, 2.37, 19.282], [10.798, 0.322, 19.711], [5.691, 2.141, 17.622], [3.161, 5.692, 22.974], [6.938, 9.192, 21.589], [3.159, 2.194, 22.982], [9.698, 3.944, 23.351], [1.962, 7.82, 15.802], [2.007, 0.442, 23.406], [7.706, 10.118, 15.527], [2.903, 9.077, 18.362], [2.844, 5.948, 18.179], [8.143, 4.978, 16.061], [9.698, 0.442, 23.352], [11.003, 7.376, 19.684], [5.764, 3.899, 19.67], [9.579, 5.79, 19.247], [7.256, 0.442, 23.403], [10.623, 8.933, 17.558], [4.449, 0.445, 23.351], [2.01, 3.946, 23.409], [0.576, 7.445, 21.875], [1.76, 4.099, 18.334], [1.744, 2.572, 13.794], [0.575, 3.942, 21.883], [8.219, 2.3, 16.732], [9.666, 5.695, 21.391], [9.703, 7.446, 23.344], [4.418, 5.69, 21.391], [3.16, 9.197, 22.972], [4.416, 2.197, 21.397], [5.823, 3.939, 21.882], [8.48, 7.398, 18.909], [6.94, 5.688, 21.592], [4.2, 2.295, 15.845], [5.36, 7.412, 19.738], [10.961, 4.157, 19.792], [9.307, 2.091, 19.204], [3.121, 2.423, 17.694], [3.331, 3.517, 14.421], [10.745, 3.633, 14.742], [7.167, 8.452, 12.604], [6.814, 0.309, 13.654], [7.149, 7.516, 16.762], [6.061, 7.024, 14.554], [5.71, 3.592, 15.572], [3.218, 9.696, 14.198], [1.4, 0.505, 17.427], [5.52, 4.817, 13.613], [9.973, 7.262, 12.564], [5.69, 5.604, 17.643], [0.217, 6.454, 14.838], [4.496, 1.553, 11.057]]}, "run_times": ["melt and quench of 2 cells with the learned potential PET-MAD, 64 runs (160 atoms): 2,532 to 5,174 s each on 4 vCPUs (AMD EPYC, Intel Xeon).", "r²SCAN relaxation, 127 runs (160 atoms): 103 to 1,049 s each on 16 vCPUs (AMD EPYC, Intel Xeon).", "HSE06 single point, 4 runs (160 atoms): 415 to 643 s each on 16 vCPUs (AMD EPYC)."]}